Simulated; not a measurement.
{"formula": "C12H10N4O3", "space_group": "P-1", "property": "Bader charges", "method": {"name": "r²SCAN+rVV10, with Bader's analysis of the density", "program": "our DFT code", "known_error": "In our tests on over 100 crystals, our DFT code's and VASP's mean charges of an element differed by 0.01 e in the median, and by about 0.3 e at most, in perchlorates, where our DFT code's match a calculation with all the electrons."}, "notes": ["Sites are numbered by element in the order of the structure's list, and are given only where an element's atoms differ by 0.05 e or more.", "A Bader charge is not an oxidation state: in a salt it's usually smaller, and in an alloy it also counts how the atoms share the space.", "Our own script averages the atoms' charges, and gives any maximum of the density on a bond between two like atoms of a non-metal or metalloid to those atoms."], "caution": "The crystal's structure or ground state is in some doubt; see the notes after the results.", "structure": {"cell": {"a": 6.68, "b": 7.893, "c": 11.266, "alpha": 80.47, "beta": 87.14, "gamma": 67.51}, "sites": [["C", "2i", 0.1469, 0.3146, 0.3843], ["C", "2i", 0.1741, 0.0389, 0.6893], ["C", "2i", 0.2062, 0.0668, 0.5647], ["C", "2i", 0.2312, 0.8586, 0.7478], ["C", "2i", 0.2514, 0.2267, 0.1861], ["C", "2i", 0.2552, 0.1002, 0.1096], ["C", "2i", 0.254, 0.1462, 0.9846], ["C", "2i", 0.2591, 0.3965, 0.1295], ["C", "2i", 0.2587, 0.3149, 0.9317], ["C", "2i", 0.2653, 0.4378, 0.0057], ["C", "2i", 0.3165, 0.7114, 0.6825], ["C", "2i", 0.3405, 0.7539, 0.5599], ["H", "2i", 0.0708, 0.3502, 0.556], ["H", "2i", 0.1025, 0.1575, 0.736], ["H", "2i", 0.2089, 0.8322, 0.8442], ["H", "2i", 0.2542, 0.044, 0.9317], ["H", "2i", 0.2575, 0.4972, 0.184], ["H", "2i", 0.257, 0.3498, 0.8346], ["H", "2i", 0.2726, 0.5704, 0.9671], ["H", "2i", 0.2816, 0.0493, 0.351], ["H", "2i", 0.3641, 0.5681, 0.7251], ["H", "2i", 0.4034, 0.6464, 0.5035], ["O", "2i", 0.0648, 0.484, 0.3498], ["O", "2i", 0.2029, 0.8342, 0.0901], ["O", "2i", 0.3449, 0.8417, 0.2568], ["N", "2i", 0.1464, 0.2472, 0.5048], ["N", "2i", 0.2383, 0.1857, 0.3097], ["N", "2i", 0.2668, 0.9145, 0.1554], ["N", "2i", 0.2882, 0.9274, 0.5019]], "relaxed_in": "r²SCAN+rVV10", "starting_structure": "a measured one from the Crystallography Open Database"}, "values": {"mean_charges_e": {"C": 0.35, "H": 0.17, "O": -0.76, "N": -0.92}, "charges_of_unlike_sites_e": {"C1": 1.98, "C2": -0.01, "C3": 1.05, "C4": -0.04, "C5": 0.48, "C6": 0.26, "C7": 0.01, "C8": 0.01, "C9": 0.0, "C10": -0.02, "C11": -0.02, "C12": 0.55, "H1": 0.52, "H2": 0.09, "H3": 0.06, "H4": 0.09, "H5": 0.13, "H6": 0.07, "H7": 0.07, "H8": 0.54, "H9": 0.07, "H10": 0.06, "O1": -1.26, "O2": -0.51, "O3": -0.5, "N1": -1.34, "N2": -1.35, "N3": 0.33, "N4": -1.32}, "mean_basin_volumes_Å3": {"C": 9.5, "H": 5.4, "O": 17.0, "N": 11.9}}, "ground_state": {"method": "r²SCAN+rVV10", "program": "our DFT code", "energy_above_hull_meV_per_atom": 306, "magnetic_order": "none"}, "notes_on_the_results": {"notes": ["The remaining notes are on the crystal's structure and ground state.", "In our tests on crystals of molecules, so narrow a gap in r²SCAN+rVV10 was typically 25 to 40% narrower than HSE06's, which may itself be too narrow."]}, "run_times": {"this_property": ["Our DFT code, r²SCAN+rVV10 single point with Bader charges (58 atoms, 90 k-points): 38 s on 16 vCPUs (AMD EPYC)."]}}